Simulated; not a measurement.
{"formula": "Mg2In2Se5", "space_group": "P-3m1", "property": "point defect", "of": {"defect": "Zn on In's site"}, "method": {"name": "r²SCAN+rVV10 supercell at one k-point, searched from several starting structures in PBEsol, corrected for its size, and set against HSE06's band edges", "program": "VASP 6.6.1, with our DFT code for the band edges and the permittivity, and pydefect 0.10.1 for the correction", "known_error": "Twenty-four acceptors' levels were 0.26 eV from measured ones on average, and mostly too deep, and localised holes were up to 0.8 eV too deep; formation energies were 0.5 eV off for Schottky and Frenkel pairs, nearly all in halides, and a like calculation of neutral oxygen vacancies was 0.8 eV off."}, "notes": ["Charges from +1 to −1 were calculated, in a supercell of 63 atoms whose images lie 10.6 Å apart. There, at one mean-value k-point, away from Γ, VASP relaxed ten defect structures with PBEsol, and then, with r²SCAN+rVV10, the best at each charge that the defect held. A relaxation stops, often at its first step in the second functional, once it is predicted to gain under 4 meV more in the first or 8 meV in the second, and that gain is counted. One that runs out of steps may have up to 50 meV left. The size correction (after Kumagai and Oba) uses a static permittivity of 9.0 to 13.5 by axis."], "caution": "Some of these results are doubtful; see the notes after them.", "structure": {"cell": {"a": 4.021, "c": 16.431}, "sites": [["Mg", "2d", "1/3", "2/3", 0.0957], ["In", "2d", "1/3", "2/3", 0.6714], ["Se", "1a", 0, 0, 0], ["Se", "2d", "1/3", "2/3", 0.404], ["Se", "2d", "1/3", "2/3", 0.8233]], "relaxed_in": "r²SCAN+rVV10", "starting_structure": "a calculated one, made by putting other elements into a structure from the Materials Project or the Crystallography Open Database and relaxing it with the learned potential PET-OMat"}, "values": {"host_band_gap_eV": 1.45, "stable_charges": [1, 0, -1], "transition_levels": [{"charges": "+1/0", "above_valence_band_eV": null, "below_conduction_band_eV": null}, {"charges": "0/-1", "above_valence_band_eV": 0.5, "below_conduction_band_eV": 0.95, "kind": "hole localised at the defect"}], "formation_energy_with_fermi_level_at_valence_band_top_eV": {"+1": 0.47, "0": 0.52, "-1": 1.02}, "formation_energy_with_fermi_level_in_mid_gap_eV": 0.29, "growth_for_these_energies": {"favours_the_defect": "most", "chemical_potentials_from_elements_at_0_K_eV": {"Zn": -1.61, "In": -1.64}, "in_equilibrium_with": ["the phases into which the crystal would decompose, in its place", "solid MgSe from the Materials Project", "solid MgIn₂Se₄ from the Materials Project", "solid MgSe₂ from the Materials Project", "solid ZnIn₂Se₄ from the Materials Project"]}, "unpaired_electrons": {"+1": 0, "0": 1, "-1": 0}}, "ground_state": {"method": "r²SCAN+rVV10", "program": "our DFT code", "energy_above_hull_meV_per_atom": 11, "magnetic_order": "none"}, "notes_on_the_results": {"notes": ["Aligned by the mean electrostatic potential, HSE06's valence-band top lies 0.27 eV below r²SCAN+rVV10's, and its conduction-band bottom 0.13 eV above r²SCAN+rVV10's, whose gap is 1.05 eV with the supercell's settings. Unless it is said below, a deep level stays put while those edges move, so its depth changes by that edge's shift.", "The level (+1/0) isn't settled, since if the localised hole comes out too deep, it comes out too near the valence band. The crossing (+1/−1) doesn't depend on that, and lies 0.27 eV above the valence-band top. At the level (0/−1) the hole is localised on a single Se (one with 3 Mg and 1 Zn neighbours). Its energy is taken from the orbital that it empties, in the distorted cell with that orbital filled, since r²SCAN would spread it out, and moves with the valence-band top from r²SCAN to HSE06. In our tests holes that spread this far over their neighbours came out 0.2 to 0.3 eV too deep in a cell of the usual size.", "At a charge of −1, it has 4 Se at 2.36 to 2.52 Å, where In had 4 Se at 2.50 to 2.63 Å. At a charge of +1, it has 4 Se at 2.46 Å, where In had 4 Se at 2.50 to 2.63 Å, and lies 0.3 Å off the site, and 2 Se atoms have moved 0.9 Å off their sites, and two Se have formed a bond of 2.44 Å. At a charge of 0 the defect has the localised hole. 49% of its orbital is on one Se, with 20% in all on two more Se nearby. The first Se's bond to Zn, of 2.36 Å, lengthens by 0.04 Å, and its 3 bonds to Mg, of 2.63 Å, lengthen by between 0.07 and 0.26 Å.", "These energies put the crystal 11 meV per atom above its competing phases of other formulas, which is within the functional's error, so it is taken as level with them, which narrows the chemical potentials' range or fixes them.", "The following capture's numbers are only for information, and aren't settled, since the carrier is loosely trapped, and in GaN such a one's emission came out 0.8 eV too low. At a charge of 0 the defect can capture an electron from the conduction-band bottom, which frees 0.95 eV. The atoms then move, by 2.8 amu^½ Å in mass-weighted distance, and give 0.51 eV to phonons, so the emission peaks at 0.44 eV. Of that relaxation, 0.19 eV is the correction for the cell's size, mostly for the ions' polarisation beyond it. The motion and its forces are only those within the cell. By the forces that set off that motion, the phonons' mean energy is 26 meV, and so the Huang–Rhys factor is 20. That makes the band 0.27 eV wide at half its height in the cold, and 0.40 eV at 300 K. The two states' parabolas cross 0.10 eV up, which is the classical barrier to capture without light. Any error in HSE06's gap passes into these energies.", "These numbers aren't settled, and are only for information. Counted from the valence-band top, the runs put the level (+1/0) at 0.05 eV.", "With the Fermi level less than 0.43 eV below the conduction-band bottom its energy is below zero, so it would form until it had pushed the Fermi level back.", "The charge 0 is stable by only 0.22 eV, which is within this method's error, so it may not be stable at all. This Zn has no valence electron left to give once the defect's charge is −1, so at +1 the further holes are on the host's atoms. Only the nearest neighbours are listed, so longer bonds may be left out.", "The remaining notes are on the crystal's structure and ground state.", "At its size, the gap in r²SCAN+rVV10 is typically 20 to 40% too narrow, by our tests, and can be under half the real one."]}, "run_times": {"this_property": ["Our DFT code, r²SCAN single point, 2 runs (9 atoms): 5 s (72 k-points) and 7 s (225 k-points) on 4 vCPUs.", "Our DFT code, r²SCAN single point with band energies, 2 runs (9 atoms, 72 k-points): 6 s (bands at 4 k-points) and 10 s (bands at 59 k-points) on 4 vCPUs.", "Our DFT code, HSE06 single point (9 atoms, 98 k-points): 62 s on 16 vCPUs (Intel Xeon).", "Our DFT code, r²SCAN single point with band energies (9 atoms, 98 k-points, bands at 4 k-points): 7 s on 4 vCPUs (Intel Xeon 6975P-C).", "Our DFT code, r²SCAN DFPT Γ-point phonons, permittivity and Born charges with their ground state (9 atoms, 144 k-points, 288-point k-mesh for the density and further k-points of its own for the field's response): 3.3 min on 4 vCPUs (AMD EPYC 9R45).", "pydefect, finite-size charge corrections, 16 runs: 2 to 4 s each on 4 vCPUs (Intel Xeon), summing to 40 s.", "Its runs, timed or not, include those on the perfect crystal, and any on an element, but not those behind its hull of competing phases."]}}